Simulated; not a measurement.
{"formula": "Sr4SiP4", "space_group": "P4_2/nmc", "property": "lattice thermal conductivity", "of": {"temperature_K": 300}, "method": {"name": "the phonons' Boltzmann equation with three-phonon, four-phonon and isotope scattering, and wave-like tunnelling between branches, on forces from r²SCAN+rVV10", "program": "The DFT code, phono3py 4.13 and FourPhonon 1.3, with our own scripts for the force constants", "known_error": "In our test of r²SCAN near 300 K on 44 crystals that are bonded in three dimensions, it lay typically 13% above single crystals' measured values and 50% above polycrystals', and one in ten was off by a factor of 2."}, "notes": ["The crystal is taken as perfectly ordered, and any mixing of its elements on one kind of site, as in a solid solution, would usually lower the conductivity, and greatly if their masses differ widely.", "The conductivity is a mean over directions, for the perfect lattice as it is at 0 K, whether or not that survives to this temperature.", "The force constants were fitted to the forces in 66 randomly displaced supercells, with Born charges found by perturbation theory with r²SCAN.", "The strongest bonds set the cubic forces' share, which says little of a loosely held atom.", "The carriers' medians are weighted by the heat that each mode carries, and that of the free path needn't be the product of the other two. These medians follow whichever modes still carry the heat, so more scattering can raise them.", "Branches are counted from the lowest at each wavevector.", "The phonons' mesh has 441 wavevectors, and a listed mode's share of the heat is that of all its equivalent wavevectors together. The modes nearest Γ also stand for the longer waves that the mesh misses, so their shares, and those of the lowest frequencies, depend on the mesh.", "Tunnelling between branches is in the conductivity, and is left out of the shares of the heat and of the medians.", "Wavevectors q are in the reciprocal axes of the conventional cell."], "caution": "The crystal's structure or ground state is in some doubt; see the notes after the results.", "structure": {"origin_choice": 2, "cell": {"a": 8.661, "c": 6.366}, "sites": [["Sr", "8g", 0.25, 0.0197, 0.5703], ["Si", "2a", 0.75, 0.25, 0.75], ["P", "8g", 0.25, 0.529, 0.0529]], "relaxed_in": "r²SCAN+rVV10", "starting_structure": "a calculated one from the Alexandria database"}, "values": {"conductivity_W_per_m_K": 4.3, "conductivity_by_axis_W_per_m_K": {"a": 4.2, "b": 4.2, "c": 4.3}, "isotopically_pure_conductivity_W_per_m_K": 4.3, "conductivity_in_100_nm_grains_W_per_m_K": 2.2, "conductivity_by_axis_within_one_100_nm_grain_W_per_m_K": {"a": 2.2, "b": 2.2, "c": 2.2}, "frequency_below_which_heat_is_carried_in_100_nm_grains_cm-1": {"50%": 55, "90%": 118}, "percent_of_heat_by_the_lowest_three_branches_in_100_nm_grains": 73, "lattice_thermal_diffusivity_mm2_per_s": 3.0, "isochoric_heat_capacity_MJ_per_m3_K": 1.44, "heat_carriers": {"median_free_path_nm": 88, "median_speed_km_per_s": 2.8, "median_lifetime_ps": 27, "percent_of_heat_capacity_that_carries_half_the_heat": 0.45}, "frequency_below_which_heat_is_carried_cm-1": {"50%": 40, "90%": 89}, "percent_of_heat_by_frequency_cm-1": {"0 to 20": 13, "20 to 40": 30, "40 to 60": 33, "60 to 80": 12, "80 to 100": 4, "100 to 120": 4, "over 120": 5}, "percent_of_heat_by_branch": {"1": 35, "2": 22, "3": 28, "4": 2, "5": 1, "6": 1, "7 to 54": 11}, "modes_that_carry_the_most_heat": [{"branch": 3, "at": "q = (1/7, 0, 1/9)", "equivalent_wavevectors": 8, "frequency_cm-1": 40, "speed_km_per_s": 4.9, "lifetime_ps": 50, "percent_of_heat": 7.5}, {"branch": 1, "at": "q = (1/7, 0, 0)", "equivalent_wavevectors": 4, "frequency_cm-1": 16, "speed_km_per_s": 2.9, "lifetime_ps": 210, "percent_of_heat": 5.9}, {"branch": 3, "at": "q = (1/7, 0, 0)", "equivalent_wavevectors": 4, "frequency_cm-1": 28, "speed_km_per_s": 5.1, "lifetime_ps": 56, "percent_of_heat": 5.0}, {"branch": 3, "at": "q = (1/7, 1/7, 1/9)", "equivalent_wavevectors": 8, "frequency_cm-1": 50, "speed_km_per_s": 5.0, "lifetime_ps": 27, "percent_of_heat": 3.6}, {"branch": 1, "at": "q = (1/7, 1/7, 1/9)", "equivalent_wavevectors": 8, "frequency_cm-1": 28, "speed_km_per_s": 2.8, "lifetime_ps": 66, "percent_of_heat": 2.9}, {"branch": 1, "at": "q = (0, 0, 1/9)", "equivalent_wavevectors": 2, "frequency_cm-1": 17, "speed_km_per_s": 2.9, "lifetime_ps": 180, "percent_of_heat": 2.8}, {"branch": 2, "at": "q = (0, 0, 1/9)", "equivalent_wavevectors": 2, "frequency_cm-1": 17, "speed_km_per_s": 2.9, "lifetime_ps": 180, "percent_of_heat": 2.8}, {"branch": 2, "at": "q = (1/7, 1/7, 0)", "equivalent_wavevectors": 4, "frequency_cm-1": 22, "speed_km_per_s": 2.7, "lifetime_ps": 110, "percent_of_heat": 2.5}], "heat_capacity_weighted_anharmonic_linewidth_percent_of_frequency": 2.1, "cubic_forces_at_classical_thermal_displacements_percent_of_harmonic": 19, "four_phonon_percent_of_heat_carrying_phonons_scattering": 4, "tunnelling_percent_of_conductivity": 4}, "ground_state": {"method": "r²SCAN+rVV10", "program": "dft", "energy_above_hull_meV_per_atom": 34, "magnetic_order": "none"}, "notes_on_the_results": {"notes": ["The conductivity would be 4% higher without four-phonon scattering, and unchanged in the relaxation-time approximation.", "Our own correction for the longest sound waves, which phono3py's mesh samples poorly, gives 16% of the conductivity.", "The grains' walls are taken to scatter every phonon. The conductivity in grains includes 0.16 W/(m K) of tunnelling, which was calculated again with the walls' scattering added to the modes' widths. The values by axis within one grain include tunnelling.", "Tunnelling isn't calculated again for the mean values without four-phonon scattering and with one isotope of each element, but is held at 0.16 W/(m K).", "By the fitted force constants, the lowest optical mode at Γ is 67 cm⁻¹, moving the atoms mostly perpendicular to c, with 88% of its kinetic energy on Sr and 12% on P; and the lowest mode of the waves that double the cell, at X, is 53 cm⁻¹, moving the atoms mostly along c, with 73% of its kinetic energy on Sr and 22% on P. A mode can be low because its atoms are heavy, so these shares needn't show which atom is held most loosely.", "A separate calculation of its harmonic spectrum, by frozen waves, found no imaginary mode at its own wavevectors.", "The remaining notes are on the crystal's structure and ground state.", "The crystal lies 34 meV per atom above another structure of this formula, one from the Materials Project in space group P-43n.", "At its size, the gap in r²SCAN+rVV10 is typically 20 to 40% too narrow, by our tests, and can be under half the real one."]}, "run_times": {"this_property": ["Drawing of randomly displaced supercells: 2 s on 4 vCPUs (AMD EPYC).", "r²SCAN+rVV10 single point, 70 runs: from 8 s (54 atoms, 6 k-points) to 47 s (54 atoms, 18 k-points) on 16 vCPUs, summing to 21 min.", "r²SCAN DFPT permittivity and Born charges with their ground state (18 atoms, 54 k-points, further k-points of its own for the field's response): 49 s on 16 vCPUs (AMD EPYC).", "phono3py and FourPhonon, phonon Boltzmann transport with three-phonon scattering and randomly sampled four-phonon processes, after a fit of force constants to given forces (18 atoms, 441 three-phonon q-points): 2.9 min on 16 vCPUs (AMD EPYC).", "Together these used 6.5 vCPU-hours."]}}